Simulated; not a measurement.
{"formula": "NiF3", "space_group": "C2/m", "property": "Bader charges", "method": {"name": "r²SCAN+U+rVV10 (U = 2.4 eV on Ni), with Bader's analysis of the density", "program": "our DFT code", "known_error": "In our tests on over 100 crystals, our DFT code's and VASP's mean charges of an element differed by 0.01 e in the median, and by about 0.3 e at most, in perchlorates, where our DFT code's match a calculation with all the electrons."}, "notes": ["A Bader charge is not an oxidation state: in a salt it's usually smaller, and in an alloy it also counts how the atoms share the space.", "Our own script averages the atoms' charges, and gives any maximum of the density on a bond between two like atoms of a non-metal or metalloid to those atoms.", "The remaining notes are on the crystal's structure and ground state.", "In our tests on five chlorides and bromides, the gap in r²SCAN with a U was up to 1.5 eV too narrow. We have tested no fluoride, whose gap may be several eV too narrow.", "r²SCAN+U+rVV10 can choose the wrong magnetic order, or give one to a crystal that really has none."], "caution": "The crystal's structure or ground state is in some doubt; see the notes after the results.", "values": {"mean_charges_e": {"Ni": 1.73, "F": -0.58}, "mean_basin_volumes_Å3": {"Ni": 7.2, "F": 13.0}}, "structure": {"cell": {"a": 5.097, "b": 8.31, "c": 4.79, "beta": 114.58}, "sites": [["Ni", "4g", 0, 0.1675, 0], ["F", "4i", 0.2215, 0, 0.2314], ["F", "8j", 0.2472, 0.3189, 0.2284]], "relaxed_in": "r²SCAN+U+rVV10 (U = 2.4 eV on Ni)", "starting_structure": "a guess, made by putting other elements into a known structure and scaling its cell"}, "ground_state": {"method": "r²SCAN+U+rVV10", "program": "our DFT code", "energy_above_hull_meV_per_atom": 79, "magnetic_order": "antiferromagnetic"}, "notes_on_the_results": {"notes": ["The remaining notes are on the crystal's structure and ground state.", "The crystal lies 79 meV per atom above another structure of this formula, one from the Materials Project in space group R-3."]}, "run_times": {"this_property": ["Our DFT code, r²SCAN+U+rVV10 single point with Bader charges (16 atoms, 256 k-points, spin-polarised): 56 s on 16 vCPUs (AMD EPYC)."]}}